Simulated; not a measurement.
{"property": "capture of carriers at a defect's level", "host": "α-Al₂O₃", "formula": "Al2O3", "space_group": "R-3c", "defect": "a vacancy of O next to an interstitial H", "symbol": "v_O–H_i", "level": "(+2/+1)", "method": "Every value is calculated by DFT, and not measured, in our plane-wave PAW DFT code. Each is under its method's name: the screened hybrid HSE06; DD-r²SCAN, which is r²SCAN with a share of 1/ε∞ = 0.322 of unscreened exact exchange; the middle-range hybrid HISS; or plain r²SCAN, whose gap is too narrow. The cell has 190 sites, on r²SCAN's lattice, with one mean-value k-point and smooth cutoffs centred on 510 eV (HSE06 and HISS) and 540 eV (DD-r²SCAN and r²SCAN). Each charge's start came from a search of many sites, shapes and spins in r²SCAN and HSE06, on an earlier build. HSE06 relaxed those starts. To find two states that a downhill path joins, one charge's structure is then given the other charge and relaxed. Each method relaxed both states at those spins, and followed each along the line through the minima, with closed shells kept unpolarised. Lower electronic states were searched for at both minima's structures, and not at the other points. The points take a looser SCF tolerance than the default, which moved a test's energy by under 0.2 meV. Where the carrier leaves its orbital on the defect, the difference of the two curves is extended as a straight line. Levels have Kumagai and Oba's correction (Phys. Rev. B 89, 195205), and count from that method's own band edges. The ions beyond the cell are added, as a second vibration that a point charge displaces, to the relaxation energies, Huang–Rhys factors, light, barriers and cross-sections. Cross-sections follow Alkauskas, Yan and Van de Walle (Phys. Rev. B 90, 075202), on each method's anharmonic curves. All take HSE06's electron–phonon coupling with the bands within 26 meV of the edge, uncorrected for the cell's charge, and a point charge's Sommerfeld factor at HSE06's harmonic mean mass. That analysis is by our own code. There is no spin–orbit coupling, dispersion term, vibrational entropy or narrowing of the gap by vibrations.", "lab_check": {"result": "This kind missed most of the marks that were set before it was compared with measurements. Only its levels passed. The figures are HSE06's, mostly for Si, Ge and GaN, and no gate oxide or silicon nitride was checked.", "levels": "Passed in HSE06 and DD-r²SCAN, and missed in the other two. 55 of 57 were found, and missed by 0.13 eV on average (10% of the gap), and by up to 0.67. DD-r²SCAN's missed by 0.13, HISS's by 0.18 and r²SCAN's by 0.28. Differences within a host missed by 0.14 eV, which is 90% of their mean size, though those over 0.2 eV had the right sign in 93% of pairs. The only three in oxides (Ga₂O₃ and ZnO) were all about 0.4 eV too shallow (34 to 71% of their depth). HSE06's gaps of GaN and AlN are 8% too narrow, and the other hybrids' 5 to 16% too wide. Oxides' gaps may be further off.", "relaxation_energies": "Missed. 20 were too large by 0.17 eV on average (53% of the measured mean), as an offset and not a factor, and the other hybrids' were larger still. In GaN about 0.07 eV of that comes from how the measured ones are defined. Changes within a host were good to 28%, and those over 0.1 eV had the right sign in 96% of pairs. Ten phonon energies were 37% too low, largely as they leave out the ions beyond the cell.", "light": "Missed. All 16 energies were too low, by 0.45 eV on average (17%; DD-r²SCAN's missed by 12% and HISS's by 11%) and by up to 1.3 in ZnO, though changes over 0.2 eV within a host all had the right sign. Ten widths in GaN were within 11% on average, but their order was unreliable.", "cross_sections": "Missed badly. 30 of 44 got a value. The 16 that release under three times their relaxation energy were off by a median factor of 10, and by up to 10⁵. The other 14 were off by a median factor of about 6,000, and by up to 10¹⁰ or more, nearly all too low, as were all 7 at attractive centres.", "barriers": "Missed. The cross-sections' own had a value for only 11, which missed by 0.02 eV on average, or as much as their size. Of the 16 classical barriers on the curves, 8 were under 0.1 eV, and the rest were 0.12 to 2.3 eV. So a high barrier or a small cross-section here doesn't show that the real capture is slow."}, "known_error": "A random sample, of 69 levels of 25 defects, was repeated in HSE06 in a cell about twice as large, at one k-point. In gaps over 2 eV the levels moved by 0.3% of the gap on average, the relaxation energies by 1.5% of their mean and the barriers by 5% of theirs. In narrower gaps those were 1.3%, 7% and 27%, the last mostly in a few cases. Cross-sections typically moved under twofold, but at worst by over 10⁵ (in Ge). By the later, fuller set of those repeats, about one in nine distances between the minima, and one in seven Huang–Rhys factors, moved by 10% or more. Searching 26 crossings in all coordinates changed their barriers by about 20% of their mean, and lowered 5 by over 0.1 eV. In a small cell, VASP's HSE06 repeated 172 sums of the two relaxation energies to 0.3% of their mean in the wider gaps, and to 0.5% in the narrower. In one more it ended in another electronic state, and was 55% higher. A barrier that rests on an extended curve is rough. Searching 61 defects again, with three times the random moves, found a lower state at 7 of their 183 stable charges (4%).", "definitions": "Q is the mass-weighted distance along the straight line from the higher charge's minimum (x = 0) to the lower's (x = 1). A charge's relaxation energy is its energy at the other's structure above its own minimum. Its phonon energy is from the cell's curvature along Q about that minimum, and its Huang–Rhys factor counts the phonons in its relaxation. A barrier on the curves is the least classical energy at which the two states meet, with the carrier at its band's edge. Tunnelling or a crossing off the line can make a real activation energy far lower, and a repulsive centre's field adds to it. Marcus's is (released − λ)²/4λ, for the mean relaxation energy λ, where the two are within twofold. A capture is inverted if it releases more than the final charge's relaxation energy. Light's energies are vertical ones, between the level and that band's edge. They're given where they lie in the gap and both charges keep the carrier on the defect, and don't show that it glows. A width is at half height, for a Gaussian. It takes one vibration along the line for all those in the cell, and so is narrower than they would give wherever soft and stiff ones both take part. A cross-section is for direct capture by many phonons alone, into one final structure, and is the coefficient over √(3kT/m), with the density-of-states mass. It leaves out capture through excited or hydrogen-like states, other vibrations, Auger capture and light, so a real one can be far larger. The carrier is taken to be in its band, though many oxides trap holes by themselves. A host's atom between the sites, with an empty site beside it, has sometimes just swung aside by about 1 Å, with its bonds whole. A small v is a vacancy.", "notes_with_values_in_HSE06_unless_they_name_another_method": ["Some of these results are doubtful; see the notes after them."], "band_gap_eV": {"HSE06": 8.11, "DD-r²SCAN": 10.15, "HISS": 9.45, "r²SCAN": 7.15}, "level_above_valence_band_eV": {"HSE06": 4.11, "DD-r²SCAN": 5.37, "HISS": 4.88, "r²SCAN": 3.38}, "distance_between_the_minima_u½Å": {"HSE06": 2.55, "DD-r²SCAN": 2.55, "HISS": 2.58, "r²SCAN": 2.49}, "longest_move_of_an_atom_Å": {"HSE06": 0.39, "DD-r²SCAN": 0.39, "HISS": 0.4, "r²SCAN": 0.38}, "part_of_each_relaxation_energy_from_ions_beyond_the_cell_eV": 0.39, "states": [{"charge": 2, "net_spin_μB": 1, "structure_in_HSE06": "One Al lies between the sites, with 6 O at 1.80 to 2.06 Å. One H lies between the sites, with 1 O at 0.98 Å. A 6-fold site of Al is empty, 1.53 Å from the Al and 1.38 Å from the H. A 4-fold site of O is empty, 3.20 Å from the Al and 2.68 Å from the H. The two empty sites are 1.97 Å apart. Those two atoms are 2.47 Å apart.", "relaxation_energy_eV": {"HSE06": 1.97, "DD-r²SCAN": 2.05, "HISS": 2.09, "r²SCAN": 1.91}, "phonon_energy_meV": {"HSE06": 48, "DD-r²SCAN": 49, "HISS": 49, "r²SCAN": 48}, "Huang_Rhys_factor": {"HSE06": 36.0, "DD-r²SCAN": 37.0, "HISS": 38.0, "r²SCAN": 35.0}}, {"charge": 1, "net_spin_μB": 0, "structure_in_HSE06": "One Al lies between the sites, with 6 O at 1.79 to 2.07 Å. One H lies between the sites, with 1 O at 0.98 Å. A 6-fold site of Al is empty, 1.54 Å from the Al and 1.39 Å from the H. A 4-fold site of O is empty, 3.20 Å from the Al and 2.70 Å from the H. The two empty sites are 1.97 Å apart. Those two atoms are 2.47 Å apart.", "relaxation_energy_eV": {"HSE06": 1.83, "DD-r²SCAN": 1.88, "HISS": 1.92, "r²SCAN": 1.78}, "phonon_energy_meV": {"HSE06": 46, "DD-r²SCAN": 47, "HISS": 47, "r²SCAN": 47}, "Huang_Rhys_factor": {"HSE06": 34.0, "DD-r²SCAN": 35.0, "HISS": 36.0, "r²SCAN": 33.0}}], "electron_capture": {"reaction": "v_O–H_i(+2) + e⁻ → v_O–H_i(+1)", "centre": "attractive", "energy_released_eV": {"HSE06": 4.0, "DD-r²SCAN": 4.78, "HISS": 4.57, "r²SCAN": 3.77}, "Marcus's_barrier_eV": {"HSE06": 0.58, "DD-r²SCAN": 1.01, "HISS": 0.82, "r²SCAN": 0.5}, "emitted_light_eV": {"HSE06": 2.17, "DD-r²SCAN": 2.91, "HISS": 2.65, "r²SCAN": 1.99}, "its_width_at_0_K_eV": {"HSE06": 0.72, "DD-r²SCAN": 0.73, "HISS": 0.74, "r²SCAN": 0.72}, "absorbed_light_that_frees_the_carrier_eV": {"HSE06": 5.97, "DD-r²SCAN": 6.84, "HISS": 6.66, "r²SCAN": 5.68}, "doubts_on_the_cross_section": "An attractive centre often captures much faster through its hydrogen-like states.", "direct_multiphonon_cross_section_at_300_K_cm²": {"HSE06": 2.9e-19, "DD-r²SCAN": 1.7e-23, "HISS": 1.1e-21, "r²SCAN": 2.3e-18}, "its_range_among_the_hybrids_in_decades": 4.2, "in_HSE06": {"coupling_eV_per_u½Å": 0.13, "coupling_taken_at": "v_O–H_i(+1)", "Sommerfeld_factor_at_300_K": 20.0, "coefficient_at_300_K_cm³_per_s": 5.5e-12, "cross_section_cm²": {"150 K": 1.8e-19, "450 K": 9.6e-19}, "its_activation_energy_near_300_K_eV": 0.05}}, "hole_capture": {"reaction": "v_O–H_i(+1) + h⁺ → v_O–H_i(+2)", "centre": "repulsive", "energy_released_eV": {"HSE06": 4.11, "DD-r²SCAN": 5.37, "HISS": 4.88, "r²SCAN": 3.38}, "Marcus's_barrier_eV": {"HSE06": 0.65, "DD-r²SCAN": 1.47, "HISS": 1.03, "r²SCAN": 0.32}, "emitted_light_eV": {"HSE06": 2.14, "DD-r²SCAN": 3.31, "HISS": 2.79, "r²SCAN": 1.47}, "its_width_at_0_K_eV": {"HSE06": 0.78, "DD-r²SCAN": 0.81, "HISS": 0.81, "r²SCAN": 0.77}, "absorbed_light_that_frees_the_carrier_eV": {"HSE06": 5.94, "DD-r²SCAN": 7.24, "HISS": 6.8, "r²SCAN": 5.16}, "direct_multiphonon_cross_section_at_300_K_cm²": {"HSE06": "under 1e-24", "DD-r²SCAN": "under 1e-24", "HISS": "under 1e-24", "r²SCAN": 2.7e-22}, "in_HSE06": {"coupling_eV_per_u½Å": 0.0036, "coupling_taken_at": "v_O–H_i(+2)", "Sommerfeld_factor_at_300_K": 0.0013}}, "agreement_between_methods": {"the_level_lies": {"in the gap's upper half": "HSE06, DD-r²SCAN and HISS", "in the gap's lower half": "r²SCAN"}, "the_lower_barrier_on_the_curves_is": {"the hole's": "HSE06, DD-r²SCAN, HISS and r²SCAN"}, "the_electron's_capture_is": {"inverted": "HSE06, DD-r²SCAN, HISS and r²SCAN"}, "the_hole's_capture_is": {"inverted": "HSE06, DD-r²SCAN, HISS and r²SCAN"}, "range_of_λ_among_the_hybrids_as_percent_of_its_mean": 5}, "atoms_in_HSE06": {"orbital_that_takes_the_carrier": "By Löwdin's projections at x = 0.5 and one k-point, which can make like atoms differ, it has 29% on Al2 (mostly p), 25% on Al3 (mostly p) and 13% on Al4 (mostly p), and 2% on the half of the atoms that is furthest from the defect.", "bonds_and_near_distances_that_change_most_Å_from_+2_to_+1": ["Al2–Al3 3.304 → 2.803", "Al2–Al4 3.569 → 3.084", "O13–Al2 1.957 → 2.402", "Al3–Al4 2.938 → 2.724", "Al3–O12 1.911 → 2.078", "Al2–O9 1.944 → 2.036", "Al4–O11 1.824 → 1.906", "O10–Al2 1.868 → 1.949", "O13–Al6 1.923 → 1.852"], "shortest_distances_between_a_vacancy's_neighbours_Å": ["Al–Al 2.94 → 2.72 (2.79 in the perfect crystal)", "Al–Al 3.30 → 2.80 (3.22 in the perfect crystal)", "Al–Al 3.37 → 3.29 (2.79 in the perfect crystal)", "Al–Al 3.57 → 3.08 (3.50 in the perfect crystal)", "Al–Al 4.21 → 4.13 (2.65 in the perfect crystal)", "Al–Al 4.66 → 4.51 (3.50 in the perfect crystal)"], "columns": "atom | place at x = 0, in Å from the defect's middle | move to x = 1, in Å | moments at x = 0 and 1, in μB", "nearest_atoms": ["Al1 | -0.21 0.01 1.63 | 0.00 0.00 0.01 | 0.01 0.00", "H1 | -0.09 -1.25 -0.49 | 0.01 -0.02 0.02 | 0.00 0.00", "O1 | 0.51 -1.34 -1.26 | 0.00 -0.02 0.02 | 0.02 0.00", "O2 | -1.07 -1.41 0.92 | 0.00 0.00 0.01 | 0.00 0.00", "O3 | -0.96 1.50 0.97 | 0.00 -0.02 -0.01 | 0.02 0.00", "O4 | 1.47 -0.10 0.96 | 0.01 -0.02 0.02 | 0.01 0.00", "Al2 | -0.23 2.73 -0.36 | 0.13 -0.29 -0.23 | 0.24 0.00", "Al3 | 2.21 1.37 -2.11 | -0.16 0.00 0.09 | 0.24 0.00", "O5 | -1.71 0.05 2.96 | 0.00 0.00 0.01 | 0.00 0.00", "O6 | 0.61 1.27 2.99 | 0.00 0.00 -0.01 | 0.00 0.00", "Al4 | -0.31 -0.06 -2.58 | 0.04 0.08 0.08 | 0.13 0.00", "O7 | -1.68 0.00 -1.35 | -0.04 -0.01 0.00 | 0.03 0.00", "O8 | 0.49 -1.36 3.00 | 0.00 -0.01 0.01 | 0.00 0.00", "Al5 | 2.19 -1.37 -0.36 | 0.00 0.00 0.01 | 0.01 0.00", "O9 | 1.23 2.71 0.92 | 0.01 -0.01 0.01 | 0.03 0.00", "O10 | 0.70 4.09 -1.23 | 0.01 -0.01 -0.01 | 0.03 0.00", "Al6 | -0.25 2.80 2.27 | 0.00 0.02 -0.08 | 0.00 0.00", "O11 | -0.95 -1.54 -3.43 | 0.02 0.03 0.02 | 0.00 0.00", "O12 | 3.62 1.35 -3.40 | -0.01 0.01 0.00 | 0.00 0.00", "O13 | -0.95 4.01 0.94 | -0.01 0.03 0.04 | 0.00 0.00"]}, "curves_in_HSE06": {"columns": "x | Q in u½Å | the cell's energy in eV above its own minimum, of v_O–H_i(+2) | of v_O–H_i(+1). Brackets mark a point that the curve leaves out, as one charge's electrons are changing their state there or before it, and a dash one that wasn't obtained.", "points": ["-0.99 | -2.51 | 2.670 | (6.183)", "-0.78 | -1.98 | 1.454 | 4.675", "-0.55 | -1.39 | 0.641 | 3.427", "-0.29 | -0.74 | 0.165 | 2.364", "0.00 | 0.00 | 0.000 | 1.432", "0.25 | 0.64 | 0.106 | 0.825", "0.50 | 1.27 | 0.407 | 0.379", "0.75 | 1.91 | 0.896 | 0.099", "1.00 | 2.55 | 1.576 | 0.000", "1.30 | 3.31 | 2.658 | 0.160", "1.57 | 4.01 | 3.917 | 0.625", "1.84 | 4.69 | 5.387 | 1.428", "2.10 | 5.35 | (7.004) | 2.634"]}, "host_crystal": {"primitive_cell_Å": ["-4.7596 0.0000 0.0000", "2.3798 -4.1219 0.0000", "-2.3798 1.3740 4.3321"], "supercell_matrix": [[-2, -3, -1], [0, 2, -1], [3, 0, -1]], "nearest_image_Å": 12.7, "means_over_directions_in_r²SCAN": {"optical_permittivity": 3.1, "static_permittivity": 10.1, "mean_longitudinal_optical_phonon_meV": 108}, "masses_of_one_band_and_valley_in_HSE06": {"electron": {"density_of_states": 0.38, "harmonic_mean": 0.38}, "hole": {"density_of_states": 2.1, "harmonic_mean": 0.9}}}, "notes_on_the_results": {"notes_with_values_in_HSE06_unless_they_name_another_method": ["v_O–H_i(+2) is never the lowest charge (a negative U), by at least 1.70 eV: +3 and +1 are equal at 2.02 eV from the valence band's edge.", "This v_O–H_i(+1) lies 3.79 eV above the lowest that was found at that charge, and so is metastable. The level between the two charges' lowest states is at 0.33 eV from the valence band's edge.", "In the search for starts this pair at +2 lay above its separated parts at every Fermi level, so there it isn't bound, and would last only while they can't move."]}, "run_times": ["HSE06 relaxation and search for lower electronic states in our DFT code, 4 runs (190 atoms): 18 to 29 s each on one H100.", "HSE06 in our DFT code: both charges' relaxations, the points of both curves, and the searches for lower electronic states (190 atoms): 152 s on one H100.", "HSE06 relaxation of the perfect supercell, and band edges in the primitive cell, in our DFT code (190 atoms): 22 s on one H200.", "HSE06 electron–phonon couplings with the band edges in our DFT code (190 atoms): 102 s on one H100.", "DD-r²SCAN in our DFT code: both charges' relaxations, the points of both curves, and the searches for lower electronic states (190 atoms): 185 s on one H100.", "DD-r²SCAN relaxation of the perfect supercell, and band edges in the primitive cell, in our DFT code (190 atoms): 14 s on one H200.", "HISS in our DFT code: both charges' relaxations, the points of both curves, and the searches for lower electronic states (190 atoms): 217 s on one H100.", "HISS relaxation of the perfect supercell, and band edges in the primitive cell, in our DFT code (190 atoms): 28 s on one H200.", "r²SCAN in our DFT code: both charges' relaxations, the points of both curves, and the searches for lower electronic states (190 atoms): 701 s on 32 vCPUs (AMD EPYC 9755).", "r²SCAN relaxation of the perfect supercell, and band edges in the primitive cell, in our DFT code (190 atoms): 12 s on 32 vCPUs (AMD EPYC)."]}